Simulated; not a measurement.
{"formula": "CuMg14NiO16", "space_group": "Pmmm", "property": "Bader charges", "method": {"name": "r²SCAN+U (U = 3 eV on Cu and 2.4 eV on Ni), with Bader's analysis of the density", "program": "our DFT code", "known_error": "In our tests on over 100 crystals, our DFT code's and VASP's mean charges of an element differed by 0.01 e in the median, and by about 0.3 e at most, in perchlorates, where our DFT code's match a calculation with all the electrons."}, "notes": ["Sites are numbered by element in the order of the structure's list, and are given only where an element's atoms differ by 0.05 e or more.", "A Bader charge is not an oxidation state: in a salt it's usually smaller, and in an alloy it also counts how the atoms share the space.", "Our own script averages the atoms' charges, and gives any maximum of the density on a bond between two like atoms of a non-metal or metalloid to those atoms.", "The remaining notes are on the crystal's structure and ground state.", "In our tests on ten oxides and oxychlorides of divalent Cu, the gap in r²SCAN with a U missed measured ones by 0.4 eV on average, and was from 1.0 too narrow to 0.4 too wide.", "r²SCAN+U can choose the wrong magnetic order, or give one to a crystal that really has none.", "Where Cu is beyond divalent, the gap and the moments can be false: r²SCAN with a U gave both to LaCuO₃, whose films are paramagnetic metals (Wang et al., arXiv:2504.07369, 2025)."], "structure": {"cell": {"a": 4.205, "b": 8.348, "c": 8.471}, "sites": [["Cu", "1a", 0, 0, 0], ["Mg", "1e", 0, 0.5, 0], ["Mg", "1g", 0, 0.5, 0.5], ["Mg", "2o", 0.5, 0.2469, 0], ["Mg", "2p", 0.5, 0.2486, 0.5], ["Mg", "2s", 0.5, 0, 0.2517], ["Mg", "2t", 0.5, 0.5, 0.25], ["Mg", "4u", 0, 0.2471, 0.252], ["Ni", "1c", 0, 0, 0.5], ["O", "1b", 0.5, 0, 0], ["O", "1d", 0.5, 0, 0.5], ["O", "1f", 0.5, 0.5, 0], ["O", "1h", 0.5, 0.5, 0.5], ["O", "2m", 0, 0.2435, 0], ["O", "2n", 0, 0.2535, 0.5], ["O", "2q", 0, 0, 0.2589], ["O", "2r", 0, 0.5, 0.2474], ["O", "4v", 0.5, 0.2496, 0.2495]], "relaxed_in": "r²SCAN+U (U = 3 eV on Cu and 2.4 eV on Ni)", "starting_structure": "a calculated one from the Materials Project"}, "values": {"mean_charges_e": {"Cu": 1.16, "Mg": 1.74, "Ni": 1.24, "O": -1.68}, "charges_of_unlike_sites_e": {"O1": -1.56, "O2": -1.59, "O3": -1.74, "O4": -1.74, "O5": -1.62, "O6": -1.67, "O7": -1.59, "O8": -1.74, "O9": -1.74}, "mean_basin_volumes_Å3": {"Cu": 8.7, "Mg": 4.5, "Ni": 8.5, "O": 13.6}}, "ground_state": {"method": "r²SCAN+U", "program": "our DFT code", "energy_above_hull_meV_per_atom": 12, "magnetic_order": "antiferromagnetic"}, "run_times": {"this_property": ["Our DFT code, r²SCAN+U single point with Bader charges (64 atoms, 96 k-points, spin-polarised): 1.7 min on 16 vCPUs (AMD EPYC)."]}}